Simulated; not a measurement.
{"formula": "Ag2AuZn", "space_group": "P4/mmm", "property": "Mössbauer parameters", "of": {"nucleus": "197Au"}, "method": {"name": "r²SCAN", "program": "dft", "known_error": "Those of linear gold(I) were 11 to 38% too small, and those of square-planar gold(III) up to 1.9 mm/s off, most of all where the measured one is near zero."}, "notes": ["Spin–orbit coupling is left out, which can move the gradients at and beside Au. In our tests it moved some heavy elements' by next to nothing, and Bi's in Bi₂Se₃ by over half."], "caution": "The crystal's structure or ground state is in some doubt; see the notes after the results.", "values": {"sites": {"Au": {"isomer_shift_mm_per_s": null, "quadrupole_splitting_mm_per_s": -0.9, "Vzz_1e21_V_per_m2": -8.5, "asymmetry": 0, "Vzz_axis": "along c"}}}, "structure": {"cell": {"a": 3.964, "c": 4.205}, "sites": [["Ag", "2e", 0, 0.5, 0.5], ["Au", "1a", 0, 0, 0], ["Zn", "1c", 0.5, 0.5, 0]], "relaxed_in": "r²SCAN", "starting_structure": "a calculated one from the Alexandria database"}, "ground_state": {"method": "r²SCAN", "program": "dft", "energy_above_hull_meV_per_atom": 33, "magnetic_order": "none"}, "notes_on_the_results": {"notes": ["The parameters are for atoms at rest. Velocities are for the γ ray of 77.3 keV. The splitting has the sign of eQVzz, for the ground level's tabulated quadrupole moment Q of +547 mb (Stone, IAEA, INDC(NDS)-0833, 2021).", "At Au the isomer shift comes out as +1.91 mm/s.", "By Löwdin's projections in the DFT code, Au's d orbitals hold 9.80 electrons, and dxy + dx²−y² − (dxz + dyz)/2 − dz² is 0.00, with z along the axis of Vzz. These counts move charge from anions to cations, so they compare only between sites with like neighbours, and to about 0.03 electron. A positive imbalance makes Vzz more positive, but uneven p orbitals, which aren't counted, often outweigh it.", "The isomer shift is against a source in Pt, from the density at the nucleus by a straight line that is fitted to the measured shifts of 12 sites. It misses those by nearly a fifth of their range, so the shift isn't given as a value.", "The remaining notes are on the crystal's structure and ground state.", "The crystal's relaxation began in space group Pmmm with 4 atoms in the primitive cell, and ended within 0.03 Å of the higher symmetry of space group P4/mmm.", "Another structure of this formula, one from Alexandria in space group I4/mmm, lies 22 meV per atom below the crystal."]}, "run_times": {"this_property": ["r²SCAN single point with electric field gradients (4 atoms, 14,896 k-points): 2.2 min on 4 vCPUs (Intel Xeon).", "r²SCAN single point with electric field gradients on a coarser k-mesh as a check (4 atoms, 5,850 k-points): 13 s on 4 vCPUs (Intel Xeon).", "r²SCAN single point (4 atoms, 3,136 k-points): 38 s on 4 vCPUs (Intel Xeon).", "Together these used 12 vCPU-minutes."]}}